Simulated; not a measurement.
{"formula": "FeCo5Pt6", "space_group": "Immm", "property": "magnetocrystalline anisotropy and orbital moments", "method": {"name": "r²SCAN with spin–orbit coupling, in the projected form, by second variation, summed by tetrahedra", "program": "dft", "known_error": "On 20 ferromagnetic metals in our tests, given their measured structures and orders, it had the measured easy direction for 16 and the anisotropy constant within a factor of two for 10, but another order can reverse its sign. r²SCAN has no unique form for spins that can tilt. On 60 random magnets with small cells, in the DFT code but with smearing, older PAW data and coarser k-meshes, the spin–orbit part in its multicollinear form, which we trust less, differed from the projected form's by a median of 21%, and had the other sign for 6. In the projected form, second variation came within 10% of self-consistent runs for 56 of the 58 of those that had both."}, "notes": ["The anisotropy field is 2K/M, the magnetic hardness is √(K/μ₀M²), and the bound on the energy product is for a coercivity as large as that field.", "With so heavy an element, second variation can be a third off a self-consistent result.", "The anisotropy is for 0 K, and includes the dipolar energy. We haven't tested the orbital moments against measurements.", "An element's sites are numbered as they come in the structure.", "The remaining notes are on the crystal's structure and ground state.", "r²SCAN puts the magnetic metals Cr, Fe and Co too low in energy beside many of their compounds, so one that has been made can seem unstable, most of all where that element is among its competing phases.", "r²SCAN can give a metal moments that are too large, or that the real one lacks, and can choose the wrong order."], "structure": {"cell": {"a": 3.762, "b": 7.461, "c": 11.526}, "sites": [["Fe", "2a", 0, 0, 0], ["Co", "2d", 0.5, 0, 0.5], ["Co", "4i", 0, 0, 0.3344], ["Co", "4j", 0.5, 0, 0.1689], ["Pt", "4h", 0, 0.2497, 0.5], ["Pt", "8l", 0, 0.2497, 0.1667]], "relaxed_in": "r²SCAN", "starting_structure": "a calculated one from the Alexandria database"}, "values": {"anisotropy_constant_MJ_per_m3": 4.22, "anisotropy_energy_meV_per_magnetic_atom": 0.71, "easy_axis": "b", "hard_axis": "a", "direction_is_clear_of_the_k_point_error": true, "anisotropy_field_T": 9.3, "magnetic_hardness_parameter": 2.01, "bound_on_the_energy_product_kJ_per_m3": 261, "spin_magnetisation_T": 1.15, "orbital_moments_μB": {"spins along b": {"Fe": 0.065, "Co1": 0.1, "Co2": 0.098, "Co3": 0.092, "Pt1": 0.072, "Pt2": 0.081}, "spins along c": {"Fe": 0.077, "Co1": 0.097, "Co2": 0.099, "Co3": 0.08, "Pt1": 0.08, "Pt2": 0.09}}}, "ground_state": {"method": "r²SCAN", "program": "dft", "energy_above_hull_meV_per_atom": 11, "magnetic_order": "ferromagnetic"}, "notes_on_the_results": {"notes": ["Spin–orbit coupling is added to the collinear state by second variation. In r²SCAN the spin moments within atomic spheres are Fe 3.39, Co1 2.22, Co2 2.22, Co3 2.17, Pt1 0.37, Pt2 0.39 μB. The magnetic atoms are taken to be those of Fe, Co1, Co2 and Co3.", "The easiest direction is b. Spins along c cost 0.71 meV per magnetic atom more, and along a, the hardest, 0.96. The barrier between the first two is K = 4.22 MJ/m³, to within about 0.14 from the k-points and how they are summed.", "In meV per magnetic atom, the energy along c less that along b is made of +0.74 from spin–orbit coupling in second variation with smearing, −0.01 from removing the smearing and −0.02 from the dipolar fields between the atoms (without a sample's shape). Half the change in each element's spin–orbit energy is Fe −0.11, Co −0.34, Pt +1.10. That splits what two elements cause together equally between them, and would add up to the first part if second order were exact.", "Orbital moments are means over a site's atoms, projected on orthogonalised (Löwdin) atomic orbitals, in second variation, and positive where parallel to the atom's spin.", "The dipolar part is summed over the spin density of the run without spin–orbit coupling. It leaves out each atom's field on itself, taking an atom to be all the points that lie nearest to it.", "In its projected form, r²SCAN sees the spin density only along the direction that is being tested, so a tilt of the spins away from that direction has no exchange field.", "The finest k-mesh has 10,125 points. The directions' energies are summed on it by tetrahedra, which have no smearing but converge more slowly with the k-mesh. The density, the spin and orbital moments and the elements' shares have a Gaussian smearing of 0.1 eV. The PAW data and the cutoff, of 627 eV, are the defaults of the DFT code."]}, "run_times": {"this_property": ["r²SCAN single point (12 atoms, 375 k-points, spin-polarised): 96 s on 8 vCPUs (Intel Xeon).", "NumPy and SciPy, dipolar sum over the spin density: 7 s on 8 vCPUs (Intel Xeon).", "r²SCAN single point with force-theorem magnetic anisotropy, continued from the converged state, 2 runs (12 atoms, 375 k-points, spin-polarised): 8.4 min (3,000-point k-mesh for the non-self-consistent bands) and 21 min (10,125-point k-mesh for the non-self-consistent bands) on 8 vCPUs (Intel Xeon).", "Together these used 4.1 vCPU-hours."]}}